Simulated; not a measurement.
{"formula": "Na4FeO4", "space_group": "P-1", "property": "magnetic ordering temperature, exchange couplings and magnons", "method": {"name": "r²SCAN fit to collinear orders' energies, with a classical Monte Carlo", "program": "The DFT code and UppASD 6.0.2", "known_error": "On insulators in our tests, it came within a quarter of the measured ordering temperature for 8 of 17, and was mostly too high."}, "notes": ["These values belong to the calculated collinear order, which may well not be the real one, and another order would have others.", "The couplings are from the energies of collinear orders, with the relaxed crystal held. 25 runs were made, in cells of up to 36 atoms. The k-meshes have 24 to 48 points.", "The model leaves out anisotropy, which can hold a collinear order against a small gain.", "The Curie–Weiss temperature is much rougher than an ordering temperature, and can have the wrong sign where couplings compete.", "A coupling's neighbours are the number of such pairs that an atom of its first site has, on average.", "With the same couplings, quantum spins S would have mean-field and Curie–Weiss temperatures (S + 1)/S times as large as these classical ones.", "For Cr, Mn, Fe and Ni, r²SCAN's couplings are about 1.2 to 2.2 times too strong (judging by Alaei et al., arXiv:2504.15764). Classical spins order too low, which partly hides that in the temperature.", "The remaining notes are on the crystal's structure and ground state.", "r²SCAN can choose the wrong magnetic order, or give one to a crystal that really has none."], "caution": "Some of these results are doubtful; see the notes after them.", "values": {"neel_temperature_K": null, "mean_field_temperature_K": null, "curie_weiss_temperature_K": -36, "model_keeps_the_order": false, "magnon_bandwidth_meV": null, "mean_spins_with_what_they_induce_μB": {"Fe": 4.0}, "chief_couplings": [{"pair": "Fe–Fe", "distance_Å": 4.72, "neighbours": 1, "spins": "parallel", "J_meV": -0.17}, {"pair": "Fe–Fe", "distance_Å": 4.84, "neighbours": 1, "spins": "opposed", "J_meV": -0.56}, {"pair": "Fe–Fe", "distance_Å": 5.09, "neighbours": 1, "spins": "parallel", "J_meV": 0.24}, {"pair": "Fe–Fe", "distance_Å": 5.24, "neighbours": 1, "spins": "parallel", "J_meV": -0.18}, {"pair": "Fe–Fe", "distance_Å": 5.41, "neighbours": 1, "spins": "opposed", "J_meV": -0.36}, {"pair": "Fe–Fe", "distance_Å": 5.72, "neighbours": 2, "spins": "opposed", "J_meV": -2.46}, {"pair": "Fe–Fe", "distance_Å": 5.72, "neighbours": 2, "spins": "opposed", "J_meV": -1.03}, {"pair": "Fe–Fe", "distance_Å": 6.43, "neighbours": 1, "spins": "parallel", "J_meV": 0.08}, {"pair": "Fe–Fe", "distance_Å": 6.53, "neighbours": 2, "spins": "parallel", "J_meV": -0.91}, {"pair": "Fe–Fe", "distance_Å": 6.85, "neighbours": 1, "spins": "opposed", "J_meV": 0.41}, {"pair": "Fe–Fe", "distance_Å": 6.85, "neighbours": 1, "spins": "opposed", "J_meV": 0.14}, {"pair": "Fe–Fe", "distance_Å": 8.11, "neighbours": 2, "spins": "opposed", "J_meV": 0.01}]}, "structure": {"cell": {"a": 5.715, "b": 5.725, "c": 8.113, "alpha": 72.37, "beta": 88.15, "gamma": 69.59}, "sites": [["Na", "2i", 0.2088, 0.0972, 0.3653], ["Na", "2i", 0.2277, 0.7529, 0.1638], ["Na", "2i", 0.2635, 0.2991, 0.9821], ["Na", "2i", 0.2771, 0.4528, 0.5672], ["Fe", "2i", 0.2793, 0.9093, 0.7479], ["O", "2i", 0.0306, 0.1885, 0.6157], ["O", "2i", 0.0971, 0.7459, 0.8898], ["O", "2i", 0.4736, 0.068, 0.7981], ["O", "2i", 0.4944, 0.3375, 0.3243]], "relaxed_in": "r²SCAN", "starting_structure": "a measured one from the Crystallography Open Database"}, "measured": ["The measured magnetic order is antiferromagnetic, collinear, with a doubled cell, at 2 K, by neutron diffraction, on a powder (Jeannot et al., Journal of Solid State Chemistry, 2002).", "The measured Néel temperature is 16 K, on a powder (Jeannot et al., Journal of Solid State Chemistry, 2002).", "A real order can be non-collinear, or repeat over a longer distance than any of the few arrangements that are calculated."], "ground_state": {"method": "r²SCAN", "program": "dft", "energy_above_hull_meV_per_atom": 0, "magnetic_order": "antiferromagnetic"}, "notes_on_the_results": {"notes": ["They are fitted to E = −Σ J e·e over pairs of unit vectors, so a positive J favours parallel spins. There are 14 couplings, out to 9.1 Å, which take in those of longer bonds. Of the couplings, 2 are too small to tell from none, and taken as none. The fit has no separate term for 4 bonds within that reach. The fit misses the energies by 0.01 meV per spin, where those energies span 7.5 meV per spin.", "All of one atom's couplings add up to: Fe +5.49 meV. In such a sum each counts as positive where it favours this order. In the model, parallel spins lie 7.3 meV per spin above this order, with the structure held.", "Cooled in UppASD, the model ends in a spiral or canted state, 0.19 meV per spin below this order. That gain is 6.5% of the cooled state's energy. In that state the Fe–Fe pairs at 5.72 Å that are opposed in this order have a mean cosine of −0.57, and the Fe–Fe pairs at 6.53 Å that are parallel in this order have a mean cosine of −0.14.", "In a classical Monte Carlo (UppASD) the cooled state orders at 8.3 K, against 23 K in mean field. Since that state isn't the collinear order that was calculated, neither of its temperatures is given as a value. In one direction the order has next to no stiffness, so the Monte Carlo's figure depends much on the shape of the sample that was simulated, and isn't given as a value.", "The remaining notes are on the crystal's structure and ground state.", "Without a U, the gap in r²SCAN of a compound with moments on an open d shell can be several times too narrow."]}, "run_times": {"this_property": ["r²SCAN single point, 25 runs (spin-polarised): from 20 s to 66 s (both of those: 36 atoms, 24 k-points) on 16 vCPUs, summing to 15 min.", "UppASD, classical Heisenberg Monte Carlo temperature scan with the model's ground state (4 spins and 32 couplings per cell, supercells of some thousands of spins): 96 s on 16 vCPUs (AMD EPYC).", "Together these used 4.5 vCPU-hours."]}}